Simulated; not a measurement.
{"molecule": "Te(NH2)2", "what": "The cross section and rate for the ionisation of diamidotellurium by electrons, with its polarisability, in the gas", "formula": "H4N2Te", "ligands": {"NH2": "amido"}, "about": "Each species is calculated as one molecule in vacuum, in its lowest form found. Molecules are chosen to fill series, and some have never been made.", "series": ["The ions of M(NH2)2, in the gas", "The ions of Te(NH2)X, in the gas", "The ions of TeX2, in the gas", "The ions of TeH₂₋ₙ(NH2)ₙ, in the gas", "The ions of TeCl₂₋ₙ(NH2)ₙ, in the gas", "The ions of TeBr₂₋ₙ(NH2)ₙ, in the gas", "The ions of Te(NH2)₂₋ₙ(NEtMe)ₙ, in the gas", "The ions of Te(NH2)₂₋ₙ(OiPr)ₙ, in the gas"], "method": {"structure": "The lowest form found of the neutral, a singlet, from starts that the learned potential OrbMol-v2 proposed. It was relaxed in ωB97X-D3(BJ), in PySCF.", "cross_section": "The binary-encounter-Bethe (BEB) model of Kim and Rudd (Phys. Rev. A 50, 3954), a formula with no fitted constant, on the binding and kinetic energies of Hartree–Fock orbitals from PySCF 2.15.1. Those are in def2-TZVP. The level with the largest share (93%) of the orbital that ωB97X-D3(BJ)'s ion lacks is moved to ωB97M-V's vertical ionisation energy, as is any that lies above that, and the others keep Hartree–Fock's energies, which are often too deep. The rates depend strongly on those levels, so they're rougher than the peak. It's the total over all the ions that a collision gives, but leaves out excitation followed by autoionisation. Orbitals of like energies are listed together. Atoms beyond Ne have that basis uncontracted, and SBKJC core potentials, after Huo and Kim (Chem. Phys. Lett. 319, 576). Ionisation from those cores is left out.", "on_G₀W₀'s_levels": "The same sum, on ωB97X-D3(BJ)'s orbitals in that basis, with their binding energies from PySCF's G₀W₀ (density-fitted, by analytic continuation), and with no level moved. Each estimates a band of the photoelectron spectrum, without spin–orbit coupling, though beyond about 20 eV a real band often breaks up into satellites. Levels that DFT puts deeper than 40 eV only keep DFT's energies, and are marked so. A level's make-up is Löwdin's, in the free atoms' orbitals.", "dipole_and_polarisability": "ωB97M-V without its VV10 term, in PySCF, with all electrons in x2c-TZVPPall and diffuse functions. The polarisability is the electronic part alone, from the dipole in small static fields."}, "checks_against_measurements": ["On 13 measured peak cross sections of main-group molecules (etchants, CO2 and halides of Si, Ga, Ge and Sn), BEB on Hartree–Fock's levels is off by a mean of 1.54 Å² (20.6%), and it misses the limits that were set beforehand (20% in values, 50% in their differences, and 85% of those with the right sign). Its mean signed error is -9.8%, and its largest is 3.71 Å². Its differences between related molecules are 38% off, and 10 of the 11 that are clearly not zero have the right sign. On those 13, BEB on G₀W₀'s levels is off by 22.7%, and misses the limits too. On 7 more (alcohols, oxides of nitrogen and C2H2), which are too few to judge, the two are off by 12.5% and 20.6%, or 16.1% and 19.5% with a rough value for SiMe4.", "The rates, and the cross sections away from the peak, aren't checked.", "On 240 measured photoelectron bands up to 20 eV, of 50 small closed-shell molecules with no metal (matched in order), G₀W₀ is off by a mean of 0.24 eV (1.6%) and at most 1.0 eV, which passes the limit of 3% that was set beforehand. On 58 measured first bands of closed shells, many with heavy atoms, G₀W₀ is off by a mean of 0.15 eV (1.3%) and at most 0.5 eV, which passes the limit of 3% that was set beforehand. Radicals' aren't checked.", "On 16 measured polarisabilities (of hydrides, halides, three metallocenes and OsO4), ωB97M-V is off by a mean of 0.31 Å³ (3.6%), which passes the limit of 6% that was set beforehand, as do its trends. It had no case like this one, so this counts as unchecked."], "vertical_ionisation_energy_eV": {"ωB97M-V": 8.32, "PBE0-D3(BJ)": 8.25, "r²SCAN-D4": 8.18, "B2GP-PLYP-D3(BJ)": 8.27, "CCSD(T)": 8.33}, "Hartree–Fock_orbitals_[binding_eV,kinetic_eV,electrons]": [[8.2, 13.6, 2, "moved to the ionisation energy"], [10.7, 43.3, 2], [11.8, 32.0, 2], [12.6, 33.2, 2], [15.7, 33.9, 2], [17.9, 34.9, 4], [21.4, 20.2, 2], [30.5, 49.6, 2], [31.3, 44.6, 2], [423.3, 601.9, 4]], "BEB_cross_section_Å²": {"10 eV": 0.551, "12 eV": 1.29, "15 eV": 2.72, "20 eV": 4.84, "30 eV": 7.71, "50 eV": 9.8, "70 eV": 10.1, "100 eV": 9.55, "200 eV": 7.35, "500 eV": 4.22, "1000 eV": 2.54}, "its_peak": {"eV": 66, "Å²": 10.1}, "BEB_rate_coefficient_for_Maxwellian_electrons_m³_per_s": {"kT = 2 eV": {"value": 6.6e-16, "with_the_methods'_highest_and_lowest_ionisation_energies": [6.6e-16, 7.2e-16]}, "kT = 3 eV": {"value": 4e-15, "with_the_methods'_highest_and_lowest_ionisation_energies": [3.9e-15, 4.2e-15]}, "kT = 5 eV": {"value": 2e-14, "with_the_methods'_highest_and_lowest_ionisation_energies": [2e-14, 2e-14]}, "kT = 10 eV": {"value": 8.4e-14, "with_the_methods'_highest_and_lowest_ionisation_energies": [8.4e-14, 8.5e-14]}}, "on_G₀W₀'s_levels": {"G₀W₀_levels_[binding_eV,kinetic_eV,electrons,make-up]": [[8.1, 14.2, 2, "95% Te 5p"], [9.7, 44.5, 2, "98% N 2p"], [11.0, 41.1, 2, "73% N 2p"], [11.7, 26.4, 2, "47% N 2p, 40% Te 5p"], [14.5, 34.3, 2, "68% N 2p, 21% Te 5p"], [16.7, 35.4, 4, "64% N 2p, 31% H 1s"], [19.5, 21.1, 2, "57% Te 5s, 32% N 2p"], [26.4, 50.5, 2, "63% N 2s, 28% H 1s"], [27.0, 43.8, 2, "58% N 2s, 25% H 1s"], [391.9, 601.4, 4, "100% N 1s", "DFT's"]], "BEB_cross_section_Å²": {"10 eV": 0.672, "12 eV": 1.65, "15 eV": 3.29, "20 eV": 5.71, "30 eV": 8.86, "50 eV": 11.0, "70 eV": 11.2, "100 eV": 10.6, "200 eV": 8.11, "500 eV": 4.63, "1000 eV": 2.77}, "its_peak": {"eV": 64, "Å²": 11.3}, "BEB_rate_coefficient_for_Maxwellian_electrons_m³_per_s": {"kT = 2 eV": 8.3e-16, "kT = 3 eV": 4.8e-15, "kT = 5 eV": 2.4e-14, "kT = 10 eV": 9.7e-14}, "agreement": "Its first level, at 8.14 eV, is 2% below ωB97M-V's vertical ionisation energy without its spin–orbit shift. Its peak is 12% above that on Hartree–Fock's levels, and its rate at kT = 3 eV is 22% above theirs."}, "in_ωB97M-V": {"dipole_moment_D": 2.05, "mean_polarisability_Å³": 8.93}, "atoms_in_ωB97X-D3(BJ)_Å": "Te 0.000 0.000 0.000; N 0.052 0.600 -1.906; H -0.683 1.238 -2.176; H 0.156 -0.139 -2.585; N -1.676 -1.075 0.184; H -2.534 -0.557 0.064; H -1.695 -1.932 -0.349", "run_times": ["ωB97X-D3(BJ) relaxations of a neutral species, with its vibrations, and its single points in four functionals and with spin–orbit coupling, and its ions at that structure, its Hartree–Fock orbitals and its dipole in small fields, in PySCF (7 atoms): 258 s on 4 vCPUs (AMD EPYC).", "ωB97X-D3(BJ) single points of a neutral and its cation, with the neutral's Hartree–Fock orbitals and G0W0 levels, in PySCF (7 atoms): 22 s on 4 vCPUs (AMD EPYC)."]}